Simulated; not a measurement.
{"formula": "ZrTiCuAu", "space_group": "P4mm", "property": "magnetic ground state among collinear orders", "method": {"name": "r²SCAN", "program": "dft", "known_error": "On metals with no moment on V to Ni or in an f shell in our tests, it told rightly whether a magnet has a net moment or is an antiferromagnet in 4 of 7, gave moments to 7 of 18 that have no magnetic order, and made weak magnets' moments several times too large. Its competing phases and elements may have used any of our builds. Put on one zero, their energies agreed within 0.13 meV per atom in nine of ten, but about one magnetic run in fifty ended in another state."}, "notes": ["The moments are spins alone, and a site's is that within a sphere whose radius is about 0.4 of its atom's shortest bond.", "The values with spin–orbit coupling rest on a further run, with no atom moved and the spins started along c. All the others leave it out."], "caution": "Some of these results are doubtful; see the notes after them.", "values": {"magnetic_order": "antiferromagnetic", "kind_of_order_is_decided_in_this_method": false, "net_moment_μB_per_formula_unit": 0.0, "site_moments_μB": {"Ti": [0.35, -0.35]}, "with_spin_orbit": {"sizes_of_spin_moments_μB": {"Ti": 0.33}}, "without_it_on_the_same_k_points": {"sizes_of_spin_moments_μB": {"Ti": 0.38}}, "list_of_orders": [{"order": "the ground state's order (spins opposed in all of the Ti–Ti pairs at 3.32 Å and all at 6.19 Å)", "energy_meV_per_magnetic_atom": -1.6}, {"order": "no moments", "energy_meV_per_magnetic_atom": 0}]}, "structure": {"cell": {"a": 3.317, "c": 6.205}, "sites": [["Zr", "1a", 0, 0, 0], ["Ti", "1b", 0.5, 0.5, 0.296], ["Cu", "1b", 0.5, 0.5, 0.7546], ["Au", "1a", 0, 0, 0.5253]], "relaxed_in": "r²SCAN", "starting_structure": "a calculated one from the Alexandria database"}, "ground_state": {"method": "r²SCAN", "program": "dft", "energy_above_hull_meV_per_atom": 66}, "notes_on_the_results": {"notes": ["By their coarse meshes of k-points, the list's energies can be several meV off.", "The magnetic order is undecided, since the lowest states are too close to rank with confidence. The values are for one of them. Spins are opposed in all of the Ti–Ti pairs at 3.32 Å and in none at 4.69 Å. The spins form alternating (111) layers, 2.2 Å apart. Only some starts reach its moments, and DFT often gives such a metal moments that the real one lacks, so this one's may not be real.", "This is the lowest state found from nine collinear starts. The list's distances and energies, per Ti, are from rougher runs with fewer k-points, on the structure relaxed from parallel spins. With the two compared states relaxed and with the full k-points, this state lies 0.7 meV per Ti below the state without moments."]}}